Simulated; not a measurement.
{"formula": "Ba2Sr2Zn3Si5", "space_group": "P-6m2", "property": "electric field gradients and quadrupole couplings", "method": {"name": "r²SCAN", "program": "dft", "known_error": "In our tests on 74 crystals, 83 quadrupole couplings of various elements lay typically 10% from the measured ones, and within 25% four times in five, though small ones can be far off."}, "notes": ["The gradients are for atoms at rest. Vzz is the tensor's principal value of largest size. A coupling is the size of eQVzz/h, for the isotope's tabulated quadrupole moment Q (Stone, IAEA, INDC(NDS)-0833, 2021). A site's number counts its element's sites in the structure's order."], "structure": {"cell": {"a": 4.262, "c": 19.075}, "sites": [["Ba", "2g", 0, 0, 0.3691], ["Sr", "2g", 0, 0, 0.1194], ["Zn", "1c", "1/3", "2/3", 0], ["Zn", "2i", "2/3", "1/3", 0.2385], ["Si", "1d", "1/3", "2/3", 0.5], ["Si", "1e", "2/3", "1/3", 0], ["Si", "1f", "2/3", "1/3", 0.5], ["Si", "2h", "1/3", "2/3", 0.237]], "relaxed_in": "r²SCAN", "starting_structure": "a calculated one, made by putting other elements into a structure from the Materials Project or the Crystallography Open Database and relaxing it with the learned potential PET-OMat"}, "values": {"sites": {"Ba": {"Vzz_1e21_V_per_m2": -5.44, "asymmetry": 0.0, "isotope": "137Ba", "quadrupole_coupling_size_MHz": 31.1, "highest_NQR_line_MHz": 15.5}, "Sr": {"Vzz_1e21_V_per_m2": -1.41, "asymmetry": 0.0, "isotope": "87Sr", "quadrupole_coupling_size_MHz": 10.4, "highest_NQR_line_MHz": 1.73}, "Zn1": {"Vzz_1e21_V_per_m2": 12.2, "asymmetry": 0.0, "Vzz_axis": "along c", "isotope": "67Zn", "quadrupole_coupling_size_MHz": 36.1, "highest_NQR_line_MHz": 10.8}, "Zn2": {"Vzz_1e21_V_per_m2": 11.8, "asymmetry": 0.0, "Vzz_axis": "along c", "isotope": "67Zn", "quadrupole_coupling_size_MHz": 34.7, "highest_NQR_line_MHz": 10.4}, "Si1": {"Vzz_1e21_V_per_m2": -3.81, "asymmetry": 0.0}, "Si2": {"Vzz_1e21_V_per_m2": -0.52, "asymmetry": 0.0}, "Si3": {"Vzz_1e21_V_per_m2": -4.15, "asymmetry": 0.0}, "Si4": {"Vzz_1e21_V_per_m2": -0.57, "asymmetry": 0.0}}}, "ground_state": {"method": "r²SCAN", "program": "dft", "energy_above_hull_meV_per_atom": 34, "magnetic_order": "none"}, "notes_on_the_results": {"notes": ["At Ba, Sr, Si1, Si2, Si3 and Si4, a coarser mesh of k-points may change the gradient by up to a quarter, or by 0.04 × 10²¹ V/m² where it is small."]}, "run_times": {"this_property": ["r²SCAN single point with electric field gradients (12 atoms, 900 k-points): 12 s on 16 vCPUs (AMD EPYC).", "r²SCAN single point with electric field gradients (12 atoms, 432 k-points): 27 s on 4 vCPUs (AMD EPYC).", "Together these used 5.0 vCPU-minutes."]}}